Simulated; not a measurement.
{"formula": "N2O4", "space_group": "P-1", "property": "relaxed structure and formation energy", "method": {"name": "r²SCAN+rVV10", "program": "dft", "known_error": "On crystals of molecules or chains in our tests, it missed measured formation enthalpies by 0.07 eV per atom and volumes by 3% on average."}, "notes": ["The hull is built from a list of measured and predicted phases of these elements, in the same method. Most of those were relaxed by a learned potential and then loosely by DFT, which in a few left the potential's cell as it was.", "The cohesive energy is relative to free atoms, and not to free molecules.", "A label such as O1 counts that element's sites, in the structure's order.", "The formation energy is relative to N₂ molecules and O₂ molecules.", "In a crystal of molecules, the gap in r²SCAN+rVV10 was typically 35 to 45% narrower than by G₀W₀ in our tests."], "caution": "Some of these results are doubtful; see the notes after them.", "structure": {"cell": {"a": 3.908, "b": 3.916, "c": 5.077, "alpha": 98.52, "beta": 78.51, "gamma": 82.38}, "sites": [["N", "2i", 0.1129, 0.0257, 0.3324], ["O", "2i", 0.0422, 0.7478, 0.7517], ["O", "2i", 0.3805, 0.8238, 0.2458]], "relaxed_in": "r²SCAN+rVV10", "before_relaxation": {"source": "a calculated one from the Alexandria database", "space_group": "P-1", "cell": {"a": 4.049, "b": 4.311, "c": 5.639, "alpha": 82.19, "beta": 76.38, "gamma": 86.28}, "sites": [["N", "2i", 0.1062, 0.0086, 0.3345], ["O", "2i", 0.0131, 0.7876, 0.7918], ["O", "2i", 0.3318, 0.8126, 0.2947]]}}, "values": {"formation_energy_eV_per_atom": -0.22, "energy_above_hull_meV_per_atom": 13, "cohesive_energy_eV_per_atom": 3.72, "band_gap_eV": 2.76, "gap_is_direct": true, "least_direct_gap_eV": 2.76, "density_g_per_cm3": 2.06, "volume_Å3_per_atom": 12.37, "magnetic_order": "none", "dimensions_of_bonding": 0, "is_polar": false, "nearest_neighbours_Å": {"N–O": 1.19}, "neighbours": {"N": "2 O at 1.19 Å (135° apart) and 1 N at 1.81 Å", "O1": "1 N at 1.19 Å", "O2": "1 N at 1.19 Å"}, "lowest_mixture_of_other_formulas": [{"formula": "N2O5", "space_group": "P6_3/mmc", "share_of_atoms": 0.933, "formation_energy_eV_per_atom": -0.177, "structure_is_from": "the Materials Project"}, {"formula": "N2", "space_group": "P4_2/mnm", "share_of_atoms": 0.067, "formation_energy_eV_per_atom": -0.047, "structure_is_from": "the Materials Project"}], "energy_above_that_mixture_meV_per_atom": -52}, "measured": ["Measured on N2O4 (solid, Im-3): density 1.979 g/cm³ (78 K).", "Measured on NO2 (P21/c): volume 13.54 Å³/atom (228 K, diffraction)."], "notes_on_the_results": {"notes": ["DFT reaches this structure both by itself and after a learned potential has taken the relaxation's first steps. No distortion of lower symmetry was looked for, except any that an order of spins or orbitals brings, so the crystal may be unstable against one.", "The crystal's relaxation moved far from the starting structure.", "The strongest bonds, judged by their lengths, form separate N₂O₄ groups, and the shortest contact between those is O–O at 2.90 Å.", "The crystal lies 13 meV per atom above another structure of this formula, a measured one (COD 2104473) in space group Im-3. That structure has a formation energy of −0.233 eV per atom and 12.2 Å³ per atom, and is listed with 18 atoms in its primitive cell. It is made of separate N₂O₄ molecules with the same bonds as the crystal's. On its own mesh of k-points, that structure's gap is 3.1 eV in r²SCAN+rVV10.", "No moments survive from a start with parallel spins.", "The band gap is direct, at the zone-boundary point k = (0, 0, 0.5). The conduction bands are as low at a point near k = (0.12, 0.12, 0.45), to within 0.01 eV. Here k is in the reciprocal axes of the conventional cell."]}, "run_times": {"relaxation_and_ground_state": ["The learned potential PET-MAD, first guess at the structure, which DFT may not use (6 atoms): 16 s on 4 vCPUs (AMD EPYC).", "r²SCAN+rVV10 single point, 2 runs (6 atoms, spin-polarised): 13 s (96 k-points) and 17 s (120 k-points) on 4 vCPUs (Intel Xeon).", "r²SCAN+rVV10 relaxation, 2 runs (6 atoms): 9 s (560 k-points, 2 steps) and 34 s (120 k-points, 17 steps) on 16 vCPUs (Intel Xeon).", "r²SCAN+rVV10 relaxation, 2 runs (6 atoms): 22 s (96 k-points, 8 steps) and 54 s (72 k-points, 15 steps) on 4 vCPUs (Intel Xeon).", "r²SCAN+rVV10 single point with band energies (6 atoms, 144 k-points, bands at 412 k-points): 10 s on 16 vCPUs (Intel Xeon).", "r²SCAN+rVV10 single point with band energies, 2 runs (6 atoms, 144 k-points): 4 s (bands at 38 k-points) and 4 s (bands at 15 k-points) on 4 vCPUs (Intel Xeon).", "Together these used 23 vCPU-minutes."]}}